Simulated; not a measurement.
{"formula": "NiGa", "space_group": "Pm-3m", "property": "pair of antisites", "of": {"defect": "Ga and Ni on each other's sites", "charge": 0}, "method": {"name": "r²SCAN supercell, relaxed in a fixed cell", "program": "dft", "known_error": "It wasn't checked against measurement; in our tests larger cells changed it by up to 0.52 eV, and may change it by more where the two atoms aren't neighbours or leave their sites."}, "notes": ["Two nearby atoms of unlike elements, from among Ga and Ni, were exchanged in a supercell of 64 atoms that repeats every 10.0 Å, and all atoms were relaxed in the fixed cell.", "The remaining notes are on the crystal's structure and ground state.", "A real form can lie above another if it is made at high pressure or temperature. DFT can also misrank two forms, as r²SCAN puts rutile above anatase, and hcp Co above bcc."], "structure": {"cell": {"a": 2.878}, "sites": [["Ni", "1a", 0, 0, 0], ["Ga", "1b", 0.5, 0.5, 0.5]], "relaxed_in": "r²SCAN", "starting_structure": "a measured one from the Crystallography Open Database"}, "values": {"energy_to_exchange_two_nearby_atoms_eV": 1.66}, "ground_state": {"method": "r²SCAN", "program": "dft", "energy_above_hull_meV_per_atom": 41, "magnetic_order": "none"}, "notes_on_the_results": {"notes": ["The pair is Ga–Ni (2.49 Å), whose exchange takes 1.66 eV.", "The mean distance to the atoms that were nearest to each site goes from 2.49 to 2.53 Å with Ni on Ga's site (1 Ga and 7 Ni, which end at 2.29 to 2.64 Å) and from 2.49 to 2.63 Å with Ga on Ni's site (1 Ni and 7 Ga, which end at 2.29 to 2.90 Å). Those atoms are each site's nearest before the swap, and needn't be so afterwards. The distances that shorten by 0.4 Å or more, to under 3.6 Å, are 3 Ga–Ni from 2.88 to 2.47 Å. One Ga atom moves by 0.7 Å.", "A learned potential (PET-OMat) gave DFT its first guess, and found no other low minimum by pushing the atoms around this pair, leaving aside any in which it goes back.", "The remaining notes are on the crystal's structure and ground state.", "The crystal lies 41 meV per atom above another structure of this formula, one built by analogy with a form of NiIn, in space group P6/mmm."]}, "run_times": {"this_property": ["The learned potential PET-OMat, relaxations of a supercell with an antisite pair (64 atoms, 1 defect position): 36 s on 16 vCPUs (AMD EPYC).", "r²SCAN relaxation in a fixed cell, 2 runs (64 atoms, 3×3×3 k-mesh): 49 s (5 steps) and 63 s (8 steps) on 16 vCPUs (AMD EPYC).", "r²SCAN single point, 3 runs (64 atoms): from 68 s (3×3×3 k-mesh, spin-polarised) to 2.0 min (6×6×6 k-mesh) on 16 vCPUs (AMD EPYC), summing to 4.4 min.", "r²SCAN single point, 2 runs (2 atoms): 4 s (864 k-points) and 6 s (6,912 k-points) on 4 vCPUs (AMD EPYC).", "Together these used 1.8 vCPU-hours.", "Its runs, timed or not, include those on the perfect crystal."]}}